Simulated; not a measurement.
{"formula": "LaAgAu4", "space_group": "F-43m", "property": "electric field gradients and quadrupole couplings", "method": {"name": "r²SCAN", "program": "dft", "known_error": "These runs use's own PAW data, which differ from the ground state's."}, "notes": ["The gradients are for atoms at rest. Vzz is the tensor's principal value of largest size. A coupling is the size of eQVzz/h, for the isotope's tabulated quadrupole moment Q (Stone, IAEA, INDC(NDS)-0833, 2021).", "Spin–orbit coupling is left out, which can move the gradients at and beside Au. In our tests it moved some heavy elements' by next to nothing, and Bi's in Bi₂Se₃ by over half."], "values": {"sites": {"La": {"Vzz_1e21_V_per_m2": 0.0}, "Ag": {"Vzz_1e21_V_per_m2": 0.0}, "Au": {"Vzz_1e21_V_per_m2": -22.3, "asymmetry": 0.0, "Vzz_axis": "along ⟨111⟩", "isotope": "197Au", "quadrupole_coupling_size_MHz": 296, "highest_NQR_line_MHz": 148}}}, "structure": {"cell": {"a": 7.892}, "sites": [["La", "4a", 0, 0, 0], ["Ag", "4c", 0.25, 0.25, 0.25], ["Au", "16e", 0.6242, 0.6242, 0.6242]], "relaxed_in": "r²SCAN", "starting_structure": "a calculated one from the Alexandria database"}, "ground_state": {"method": "r²SCAN", "program": "dft", "energy_above_hull_meV_per_atom": 66, "magnetic_order": "none"}, "notes_on_the_results": {"notes": ["Among the atoms of Au, Vzz lies along 4 different directions.", "By Löwdin's projections in the DFT code, Au's d orbitals hold 9.67 electrons, and dxy + dx²−y² − (dxz + dyz)/2 − dz² is +0.02, with z along the axis of Vzz. These counts move charge from anions to cations, so they compare only between sites with like neighbours, and to about 0.03 electron. A positive imbalance makes Vzz more positive, but uneven p orbitals, which aren't counted, often outweigh it.", "The gradient at Au is less sure than the known error says. Those of linear gold(I) were 11 to 38% too small, and those of square-planar gold(III) up to 1.9 mm/s off, most of all where the measured one is near zero."]}, "run_times": {"this_property": ["r²SCAN single point with electric field gradients (6 atoms, 15×15×15 k-mesh): 53 s on 4 vCPUs (Intel Xeon).", "r²SCAN single point with electric field gradients on a coarser k-mesh as a check (6 atoms, 12×12×12 k-mesh): 47 s on 4 vCPUs (Intel Xeon).", "r²SCAN single point (6 atoms, 9×9×9 k-mesh): 14 s on 4 vCPUs (Intel Xeon).", "Together these used 7.6 vCPU-minutes."]}}